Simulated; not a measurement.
{"formula": "RbFe(SeO4)2", "space_group": "P321", "property": "orbital make-up of the electronic states", "method": {"name": "r²SCAN+U (U = 2.5 eV on Fe), with Löwdin's projections of the states", "program": "our DFT code", "known_error": "In our tests on eleven compounds of Cr to Ni, VASP's U, which acts on other orbitals than our DFT code's, gave the d states 1 to 9 points more of the valence edge, in one made the lowest empty state another band's, and moved the d states' centre up by up to 0.4 eV and the anion's p down by up to 0.6 in the five where those were compared, while another choice of orbitals often changes a share by 10 to 60% of itself."}, "notes": ["Our DFT code projects the states on free atoms' orbitals, made orthogonal by Löwdin's method, and our own script averages over energy, so counts and shares are approximate.", "A shell's centre is the mean energy of the middle 80% of its filled states, over all its element's atoms, and its marks are the means around their 10% and 90% points. Its count includes its share of the bonds, so a formally empty shell has one too.", "What a shell has below the lowest energy that is counted, as in the 2s bands of N, O and F, is left out, so its count can be short.", "Energies are from the valence-band top, and states are counted down to −12 eV, or −17 for Rb 4p. A shell may have gaps between its marks, so its centre is a mean and needn't be a level. Weight in a distant band can pull a mark far out, and the centre too.", "The U lowers the filled states of the shell that it acts on and raises the empty ones, so these figures depend on its size.", "The shares of the highest filled and the lowest empty state are means over any states that are degenerate with them. Those within 0.3 eV can differ, since a flatter band nearby can outweigh that state.", "The rest of the states lies in shells that aren't named, such as most elements' outer s, or in no orbital, as between the atoms. Most metals' empty p shells aren't projected on, so their neighbours' counts and shares take in part of that weight.", "These states are calculated without spin–orbit coupling, which would split Rb 4p and Se 4p.", "The remaining notes are on the crystal's structure and ground state.", "A real form can lie above another if it is made at high pressure or temperature. DFT can also misrank two forms, as r²SCAN puts rutile above anatase, and hcp Co above bcc.", "In our tests on oxides, the gap in r²SCAN with a U missed measured ones by 0.5 eV on average, and was about as often too wide as too narrow.", "r²SCAN+U can choose the wrong magnetic order, or give one to a crystal that really has none."], "caution": "The crystal's structure or ground state is in some doubt; see the notes after the results.", "structure": {"cell": {"a": 5.11, "c": 8.518}, "sites": [["Rb", "1a", 0, 0, 0], ["Fe", "1b", 0, 0, 0.5], ["Se", "2d", "1/3", "2/3", 0.2847], ["O", "2d", "1/3", "2/3", 0.095], ["O", "6g", 0.0699, 0.7384, 0.3478]], "relaxed_in": "r²SCAN+U (U = 2.5 eV on Fe)", "starting_structure": "a calculated one from the Materials Project"}, "values": {"filled_shells": {"Rb 4p": {"electrons_per_atom": 6.0, "centre_eV": -7.77, "lower_mark_eV": -7.8, "upper_mark_eV": -7.7}, "Fe 3d": {"electrons_per_atom": 5.6, "centre_eV": -5.98, "lower_mark_eV": -7.7, "upper_mark_eV": -2.3}, "Se 4p": {"electrons_per_atom": 1.4, "centre_eV": -5.32, "lower_mark_eV": -7.1, "upper_mark_eV": -2.7}, "O 2p": {"electrons_per_atom": 4.9, "centre_eV": -2.27, "lower_mark_eV": -6.5, "upper_mark_eV": -0.4}}, "shares_within_0.3_eV_of_the_valence_band_top_percent": {"O 2p": 97, "Fe 3d": 2, "the rest": 1}, "shares_within_0.3_eV_of_the_conduction_band_bottom_percent": {"Fe 3d": 89, "O 2p": 8, "Se 4p": 1, "the rest": 3}, "shares_of_the_highest_filled_state_percent": {"O 2p": 97, "Fe 3d": 2, "the rest": 1}, "shares_of_the_lowest_empty_state_percent": {"Fe 3d": 88, "O 2p": 7, "Se 4p": 1, "the rest": 4}, "other_spins_edge_below_the_valence_band_top_eV": 0.03, "other_spins_edge_above_the_conduction_band_bottom_eV": 1.69, "top_and_bottom_have_opposite_spins": true}, "ground_state": {"method": "r²SCAN+U", "program": "our DFT code", "energy_above_hull_meV_per_atom": 48, "magnetic_order": "ferromagnetic", "kind_of_order_is_decided_in_this_method": false}, "notes_on_the_results": {"notes": ["The highest energy at which Rb 4p holds most of the states is −7.69 eV, with no empty range between that and the next filled states.", "The remaining notes are on the crystal's structure and ground state.", "The crystal lies 48 meV per atom above another structure of this formula, one from Alexandria in space group R-3.", "The magnetic order is undecided, since the lowest states are too close to rank with confidence."]}, "run_times": {"this_property": ["Our DFT code, r²SCAN+U single point with density of states (12 atoms, 108 k-points, 1,183-point k-mesh for the density of states, spin-polarised): 38 s on 16 vCPUs (AMD EPYC)."]}}